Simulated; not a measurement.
{"material": "amorphous Fe₇₆B₁₄Zr₁₀", "nominal_atomic_percent": {"B": 14.0, "Fe": 76.0, "Zr": 10.0}, "how_its_cells_were_made": "The learned potential PET-OMat-S 1.0 cooled 4 melts of about 100 atoms (starting temperature 2600 to 3300 K) at 73 to 91 K/ps, with its pressure corrected to DFT's, to 45% of their starting temperature, and then to 300 K in a few ps. VASP, in r²SCAN at one k-point, with collinear spin from a ferromagnetic start, then relaxed each glass's atoms and volume at 0 K. So fast a quench leaves more disorder than a real glass has, and the composition may really crystallise or unmix.", "cell": "Number 1 of 4. One cell's values scatter about the glass's.", "atoms_in_the_cell": {"B": 14, "Fe": 76, "Zr": 10}, "structure": {"method": "A learned potential's quench, relaxed in r²SCAN by VASP.", "cubic_cell_side_angstrom": 10.625, "positions_angstrom": {"B": [[8.4, 0.86, 10.43], [10.21, 5.07, 4.76], [10.24, 6.28, 9.99], [2.08, 9.49, 0.76], [5.96, 4.4, 0.95], [4.45, 2.23, 5.69], [0.59, 8.1, 7.46], [3.57, 1.18, 2.44], [2.64, 1.63, 9.33], [6.4, 2.06, 2.86], [1.32, 8.65, 3.74], [7.88, 5.09, 6.86], [2.89, 4.9, 1.11], [8.76, 2.32, 5.15]], "Fe": [[4.92, 2.96, 7.52], [0.21, 4.25, 9.55], [4.53, 6.28, 0.78], [0.74, 5.23, 1.07], [1.66, 7.76, 5.77], [9.38, 0.55, 8.13], [6.44, 5.7, 9.99], [4.96, 8.53, 2.18], [3.53, 9.53, 6.52], [5.41, 0.23, 2.85], [6.61, 3.38, 9.56], [0.58, 1.4, 6.24], [8.19, 7.18, 10.23], [10.0, 9.59, 6.23], [1.12, 7.93, 10.06], [3.53, 8.25, 10.49], [7.02, 1.1, 8.75], [5.37, 6.7, 3.68], [1.78, 1.52, 3.59], [6.73, 6.38, 1.73], [2.39, 5.91, 9.94], [9.62, 4.85, 2.9], [4.35, 4.76, 2.57], [7.42, 3.01, 7.08], [2.63, 7.98, 8.15], [2.19, 3.28, 8.01], [5.13, 4.33, 5.29], [6.56, 0.01, 0.72], [10.0, 0.77, 4.1], [9.64, 8.97, 3.91], [4.76, 7.29, 6.35], [2.65, 3.07, 2.05], [8.13, 6.71, 3.63], [8.91, 0.01, 1.73], [7.65, 0.43, 3.66], [0.0, 3.06, 4.39], [7.74, 9.46, 7.42], [4.43, 2.63, 3.63], [1.56, 10.19, 5.05], [2.21, 1.06, 0.77], [0.63, 6.17, 8.06], [0.66, 1.81, 8.97], [4.22, 10.49, 0.66], [1.24, 5.29, 5.76], [1.15, 10.04, 7.65], [2.25, 3.34, 10.41], [6.5, 2.29, 4.93], [4.67, 6.84, 8.94], [3.25, 5.89, 4.64], [5.99, 5.06, 7.75], [5.71, 0.7, 6.63], [3.07, 1.15, 7.21], [4.64, 1.59, 9.5], [3.93, 0.48, 4.73], [7.05, 7.22, 7.99], [8.27, 4.32, 4.96], [1.52, 4.69, 3.33], [8.22, 0.65, 6.07], [6.65, 4.21, 3.02], [4.39, 4.31, 9.91], [3.63, 8.47, 4.38], [9.64, 8.11, 8.7], [8.47, 2.63, 3.1], [2.89, 9.88, 2.67], [7.37, 2.28, 0.96], [6.08, 8.15, 0.05], [2.53, 3.13, 5.48], [0.36, 6.78, 3.81], [6.72, 6.08, 5.54], [8.74, 5.36, 8.68], [0.63, 10.19, 2.34], [7.95, 9.52, 9.8], [8.96, 2.63, 9.46], [2.67, 10.24, 9.39], [7.37, 8.77, 2.28], [4.97, 2.41, 1.19]], "Zr": [[3.3, 5.36, 7.3], [9.79, 7.61, 1.53], [2.44, 7.16, 2.14], [6.45, 8.96, 5.03], [5.23, 9.54, 8.58], [10.59, 10.25, 10.29], [10.55, 2.36, 1.4], [10.05, 3.7, 7.0], [9.33, 6.94, 6.13], [8.56, 4.66, 0.65]]}}, "density": {"method": "The volume that VASP's r²SCAN gave after the learned potential's quench.", "known_error": "Against 31 measured amorphous metals it was 3% high on average, and its root-mean-square error in a change was 9%.", "g_per_cm3": 7.35}}